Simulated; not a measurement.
{"formula": "Sr2MgAg4Ge3", "space_group": "P-4m2", "property": "electric field gradients and quadrupole couplings", "method": {"name": "r²SCAN", "program": "dft", "known_error": "In our tests on 74 crystals, 83 quadrupole couplings of various elements lay typically 10% from the measured ones, and within 25% four times in five, though small ones can be far off."}, "notes": ["The gradients are for atoms at rest. Vzz is the tensor's principal value of largest size. A coupling is the size of eQVzz/h, for the isotope's tabulated quadrupole moment Q (Stone, IAEA, INDC(NDS)-0833, 2021). A site's number counts its element's sites in the structure's order."], "caution": "Some of these results are doubtful; see the notes after them.", "structure": {"cell": {"a": 4.441, "c": 11.217}, "sites": [["Sr", "2g", 0, 0.5, 0.2632], ["Mg", "1a", 0, 0, 0], ["Ag", "1c", 0.5, 0.5, 0.5], ["Ag", "1d", 0, 0, 0.5], ["Ag", "2g", 0, 0.5, 0.8619], ["Ge", "1b", 0.5, 0.5, 0], ["Ge", "2g", 0, 0.5, 0.6325]], "relaxed_in": "r²SCAN", "starting_structure": "a calculated one from the Alexandria database"}, "values": {"sites": {"Sr": {"Vzz_1e21_V_per_m2": 2.65, "asymmetry": 0.27, "isotope": "87Sr", "quadrupole_coupling_size_MHz": 19.5, "highest_NQR_line_MHz": 3.24}, "Mg": {"Vzz_1e21_V_per_m2": 0.59, "asymmetry": 0.0, "Vzz_axis": "along c", "isotope": "25Mg", "quadrupole_coupling_size_MHz": 2.84, "highest_NQR_line_MHz": 0.851}, "Ag1": {"Vzz_1e21_V_per_m2": -0.49, "asymmetry": 0.0}, "Ag2": {"Vzz_1e21_V_per_m2": null}, "Ag3": {"Vzz_1e21_V_per_m2": 10.9, "asymmetry": 0.03}, "Ge1": {"Vzz_1e21_V_per_m2": null}, "Ge2": {"Vzz_1e21_V_per_m2": 2.4, "asymmetry": 0.05, "isotope": "73Ge", "quadrupole_coupling_size_MHz": 11.4, "highest_NQR_line_MHz": 1.9}}}, "ground_state": {"method": "r²SCAN", "program": "dft", "energy_above_hull_meV_per_atom": 104, "magnetic_order": "none"}, "notes_on_the_results": {"notes": ["In 10²¹ V/m², Vzz comes out as +0.44 (asymmetry 0.00) at Ag2 and +0.22 (asymmetry 0.00) at Ge1. That isn't given as a value, since it changes much with the k-points.", "At Mg, a coarser mesh of k-points changes the gradient by 5%.", "At Sr, Ag1, Ag3 and Ge2, a coarser mesh of k-points may change the gradient by up to a quarter, or by 0.04 × 10²¹ V/m² where it is small."]}, "run_times": {"this_property": ["r²SCAN single point with electric field gradients (10 atoms, 1,690 k-points): 18 s on 16 vCPUs (AMD EPYC).", "r²SCAN single point with electric field gradients (10 atoms, 784 k-points): 86 s on 4 vCPUs (Intel Xeon).", "Together these used 11 vCPU-minutes."]}}